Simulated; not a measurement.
{"formula": "TiNF", "space_group": "Pmmn", "property": "refractive index and optical absorption", "method": {"name": "r²SCAN+rVV10 by independent particles, moved to HSE06's gap, without excitons, local fields, phonons or spin–orbit coupling", "program": "dft", "known_error": "In our tests on 54 crystals with direct gaps over 1.2 eV, it missed the refractive index measured below the gap by 3% on average, while Abbe numbers were about a quarter too high, and absorption near the edge was often only half the measured."}, "notes": ["Local fields would lower the index and the absorption most for light polarised perpendicular to its layers. In our tests on four layered semiconductors, that index less the one within the layers was 0.2 to 0.6 too high, so a large birefringence may be half the real one, and a small one many times too small or of the wrong sign.", "The onsets share the error of HSE06's gap. We have no test on such crystals, and in our tests on other compounds of early transition metals HSE06 was usually wider than the measured gap, mostly an edge of absorption, by 0.4 to 1.0 eV."], "caution": "Some of these results are doubtful; see the notes after them.", "values": {"refractive_index_at_long_wavelengths": 2.66, "electronic_permittivity": 7.09, "refractive_index_at_589_nm": 2.85, "refractive_index_at_589_nm_by_polarisation": {"along a": 2.59, "along b": 3.59, "along c": 2.23}, "birefringence_at_long_wavelengths": 0.917, "birefringence_at_589_nm": 1.362, "abbe_number": null, "onset_of_direct_absorption_at_1_per_μm_eV": 1.71, "onset_above_band_gap_eV": 0.01, "onset_of_direct_absorption_at_10_per_μm_eV": 3.06, "direct_absorption_at_589_nm_per_μm": 5.1, "efficiency_of_an_ideal_solar_cell_0.5_μm_thick_by_direct_absorption_percent": 28.6}, "structure": {"origin_choice": 2, "cell": {"a": 3.049, "b": 3.927, "c": 5.692}, "sites": [["Ti", "2a", 0.25, 0.25, 0.1435], ["N", "2b", 0.25, 0.75, 0.082], ["F", "2b", 0.25, 0.75, 0.6233]], "relaxed_in": "r²SCAN+rVV10", "starting_structure": "a calculated one from the Materials Project"}, "ground_state": {"method": "r²SCAN+rVV10", "program": "dft", "energy_above_hull_meV_per_atom": 60, "magnetic_order": "none"}, "notes_on_the_results": {"notes": ["Every transition is moved up by 0.78 eV, which makes the least direct gap 1.71 eV, as in HSE06. That is also its band gap.", "The transition across r²SCAN+rVV10's least direct gap, at Γ, is weak: its Kane energy 2|p|²/m is 0.85 eV, as a mean over polarisations (2.5 along a, 0.00 along b and 0.00 along c). The first transition at that point whose mean Kane energy is 1 eV or more lies 1.40 eV higher.", "Some polarisation reaches 1 per μm at 1.71 eV, and at 3.29 eV all of them do, a spread of 1.57 eV. By axis, it is first reached at 1.71 eV along a, 1.96 eV along b and 3.29 eV along c.", "Up to 9 eV, the mean ε₂, smoothed by 0.1 eV, has peaks of 1.7 at 1.9 eV, 13 at 3.9 eV and 5.7 at 6.4 eV.", "Light of 589 nm lies above the direct gap, so the index there is the real part of a complex one, which we haven't tested and which can change fast with the wavelength. The mean index rises by 0.0967 from 656 to 486 nm, for an Abbe number of 19.1, which doesn't count, since the crystal absorbs at or near those wavelengths.", "Sunlight (AM1.5G) offers 22.2 mA/cm² above the band gap of 1.71 eV, of which a film 500 nm thick on a mirror, with no reflection at its front, absorbs 22.0. With only the radiative loss of a perfect absorber with that gap, a film's efficiency would be 28.6%.", "The remaining notes are on the crystal's structure and ground state.", "The crystal's relaxation moved far from the starting structure.", "Another structure of this formula, one built by analogy with a form of ZrNF, in space group P4/nmm, lies 22 meV per atom below the crystal.", "At its size, the gap in r²SCAN+rVV10 is typically 20 to 40% too narrow, by our tests, and can be under half the real one."]}, "run_times": {"this_property": ["HSE06 single point with band energies (6 atoms, 315 k-points, bands at 3 k-points): 14 s on 16 vCPUs (AMD EPYC).", "r²SCAN+rVV10 single point with independent-particle optics, 2 runs (6 atoms, 490 k-points): 13 s (1 k-point for the optics, 19 empty bands) and 1.9 min (27 empty bands, k·p interpolation between the k-points) on 4 vCPUs (AMD EPYC).", "Together these used 12 vCPU-minutes."]}}